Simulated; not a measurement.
{"formula": "AgCuCdSiS4", "space_group": "I-4", "property": "elastic stiffness", "method": {"name": "r²SCAN, from the stresses under strains of about 1% with the atoms relaxed, at 0 K", "program": "dft", "known_error": "In our tests of r²SCAN on semiconductors and insulators without moments, the bulk modulus was typically 6% from the measured one (167 crystals), and the shear modulus 4%, mostly too high (57)."}, "notes": ["The constants are the independent ones, in Voigt's notation, with x along a and y in the plane of a and b.", "The first three moduli are a polycrystal's, as Hill's means of Reuss's and Voigt's bounds, and they give the sound speeds and the Debye temperature. The hydrostatic bulk modulus is a single crystal's, in the limit of zero pressure. The minimum conductivity is Cahill's estimate of what vibrations alone would carry in the same solid fully disordered, at high temperature, and isn't the crystal's.", "An elastically stable crystal can still have unstable vibrations.", "The remaining notes are on the crystal's structure and ground state.", "r²SCAN puts Cu's and Ag's filled d levels too high, so such a compound's gap is typically 0.6 to 1.1 eV too narrow, and can close."], "values": {"bulk_modulus_GPa": 72.8, "shear_modulus_GPa": 23.2, "young_modulus_GPa": 63.0, "poisson_ratio": 0.36, "elastically_stable": true, "elastic_constants_GPa": {"C11": 97.8, "C12": 66.7, "C13": 61.2, "C33": 85.2, "C44": 30.2, "C66": 32.2, "C16": -1.0}, "density_g_per_cm3": 4.44, "hydrostatic_bulk_modulus_GPa": 72.4, "bulk_modulus_bounds_GPa": [72.4, 73.2], "shear_modulus_bounds_GPa": [21.8, 24.6], "universal_anisotropy_index": 0.66, "bulk_over_shear_modulus": 3.13, "young_moduli_along_x_y_z_GPa": [44.2, 44.2, 39.7], "linear_compressibilities_along_x_y_z_per_TPa": [3.68, 3.68, 6.45], "longitudinal_sound_speed_km_per_s": 4.83, "transverse_sound_speed_km_per_s": 2.29, "mean_sound_speed_km_per_s": 2.57, "debye_temperature_K": 280, "minimum_lattice_thermal_conductivity_W_per_m_K": 0.7}, "structure": {"cell": {"a": 5.555, "c": 10.663}, "sites": [["Ag", "2a", 0, 0, 0], ["Cu", "2b", 0, 0, 0.5], ["Cd", "2c", 0, 0.5, 0.25], ["Si", "2d", 0, 0.5, 0.75], ["S", "8g", 0.1992, 0.2644, 0.6291]], "relaxed_in": "r²SCAN", "starting_structure": "a calculated one from the Open Quantum Materials Database"}, "ground_state": {"method": "r²SCAN", "program": "dft", "energy_above_hull_meV_per_atom": 11, "magnetic_order": "none"}, "run_times": {"this_property": ["r²SCAN relaxation in a fixed cell for the elastic constants, 4 runs (8 atoms, 128 k-points): from 11 s (5 steps) to 20 s (6 steps) on 16 vCPUs (AMD EPYC), summing to 60 s.", "r²SCAN relaxation in a fixed cell for the elastic constants (8 atoms, 128 k-points, 1 step): 15 s on 4 vCPUs (AMD EPYC).", "Together these used 17 vCPU-minutes."]}}